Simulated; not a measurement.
{"formula": "C6H8N2O4", "space_group": "P2_1/c", "property": "relaxed structure and formation energy", "method": {"name": "r²SCAN+rVV10", "program": "dft", "known_error": "On molecular and organic crystals with hydrogen in our tests, none with a Hubbard U, it put 14 formation energies 0.1 eV per atom below their measured enthalpies, and made volumes 5% too small, on average. Its competing phases and elements may have used any of our builds. Put on one zero, their energies agreed within 0.13 meV per atom in nine of ten, but about one magnetic run in fifty ended in another state."}, "notes": ["The hull is built from a list of measured and predicted phases of these elements, in the same method. Most of those were relaxed by a learned potential and then loosely by DFT, which in a few left the potential's cell as it was.", "The formation energy leaves out zero-point energy, which matters with so much hydrogen.", "The cohesive energy is relative to free atoms, and not to free molecules.", "An organic compound can lie far above the hull and still keep, since its bonds change only over high barriers.", "The groups are judged by their atoms' distances, and leave out bonds to metals.", "A label such as C1 counts that element's sites, in the structure's order.", "The formation energy is relative to graphite, H₂ molecules, O₂ molecules and N₂ molecules.", "In a crystal of molecules, the gap in r²SCAN+rVV10 was typically 35 to 45% narrower than by G₀W₀ in our tests."], "caution": "Some of these results are doubtful; see the notes after them.", "structure": {"cell": {"a": 3.493, "b": 7.218, "c": 14.901, "beta": 82.17}, "sites": [["C", "4e", 0.0062, 0.0495, 0.4134], ["C", "4e", 0.1179, 0.1252, 0.5565], ["C", "4e", 0.325, -0.0012, 0.813], ["H", "4e", 0.0111, 0.091, 0.3435], ["H", "4e", 0.216, 0.2739, 0.102], ["H", "4e", 0.2763, 0.1274, 0.9276], ["H", "4e", 0.4254, 0.6331, 0.281], ["O", "4e", 0.1819, 0.1214, 0.7722], ["O", "4e", 0.3766, 0.0041, 0.8986], ["N", "4e", 0.1239, 0.1738, 0.47]], "relaxed_in": "r²SCAN+rVV10", "before_relaxation": {"source": "a measured one from the Crystallography Open Database", "space_group": "P2_1/c", "cell": {"a": 3.699, "b": 7.034, "c": 16.161, "beta": 96.07}, "sites": [["C", "4e", 0.0379, 0.0075, 0.4194], ["C", "4e", 0.0975, 0.1525, 0.5457], ["C", "4e", 0.3318, 0.0524, 0.806], ["H", "4e", 0.061, 0.0086, 0.3614], ["H", "4e", 0.164, 0.2408, 0.08], ["H", "4e", 0.281, 0.127, 0.914], ["H", "4e", 0.412, 0.5478, 0.273], ["O", "4e", 0.1775, 0.1829, 0.77], ["O", "4e", 0.3994, 0.0356, 0.8867], ["N", "4e", 0.1374, 0.1608, 0.4644]]}}, "values": {"formation_energy_eV_per_atom": -0.441, "energy_above_hull_meV_per_atom": 242, "cohesive_energy_eV_per_atom": 4.74, "band_gap_eV": 3.39, "gap_is_direct": false, "least_direct_gap_eV": 3.42, "density_g_per_cm3": 1.54, "volume_Å3_per_atom": 9.31, "magnetic_order": "none", "covalent_groups_of_non_metals_per_formula_unit": {"C4H4N2": 1, "CH2O2": 2}, "dimensions_of_bonding": 0, "is_polar": false, "nearest_neighbours_Å": {"H–O": 1.03, "C–H": 1.08, "C–O": 1.22, "C–N": 1.33}, "neighbours": {"C1 and C2": "1 H at 1.08 Å, 1 N at 1.33 Å and 1 C at 1.39 Å (N–C–C 121°)", "C3": "1 H at 1.10 Å and 2 O at 1.22 and 1.31 Å (O–C–O 126°)", "H1, H2 and H4": "1 C at 1.08 to 1.10 Å", "H3": "1 O at 1.03 Å, facing 1 N at 1.63 Å (O–H···N 178°)", "O1": "1 C at 1.22 Å", "O2": "1 H at 1.03 Å and 1 C at 1.31 Å", "N": "2 C at 1.33 Å (118° apart)"}, "lowest_mixture_of_other_formulas": [{"formula": "NH4HCO3", "space_group": "Pccn", "share_of_atoms": 0.5, "formation_energy_eV_per_atom": -0.965, "structure_is_from": "the Materials Project"}, {"formula": "NH4CH2O2N", "space_group": "Ibam", "share_of_atoms": 0.275, "formation_energy_eV_per_atom": -0.731, "structure_is_from": "the Materials Project"}, {"formula": "C", "share_of_atoms": 0.225}], "energy_above_that_mixture_meV_per_atom": 242}, "measured": ["The calculation began from the structure of COD 7103920 (Bond, Chemical Communications, 2002, doi:10.1039/b208904a).", "Measured: volume 10.07 Å³/atom (296 K, diffraction).", "Measured: volume 10.45 Å³/atom (180 K, diffraction)."], "notes_on_the_results": {"notes": ["DFT reaches this structure both by itself and after a learned potential has taken the relaxation's first steps. No distortion of lower symmetry was looked for, except any that an order of spins or orbitals brings, so the crystal may be unstable against one.", "The crystal's relaxation moved far from the starting structure.", "Its volume ends 11% smaller and its cell's c ends 8% shorter than in the measured structure from which it began. The calculation leaves out thermal and zero-point expansion.", "The strongest bonds, judged by their lengths, form separate C₄H₄N₂ and CH₂O₂ groups, and the shortest contact between those is H–N at 1.63 Å. Between atoms other than H it is O–N at 2.66 Å.", "Learned potentials relaxed some other structures of this formula and put them higher, and DFT didn't calculate them, so one may still be lower.", "No moments survive from a start with parallel spins.", "The band gap is indirect, from a point near k = (0.2, 0, 0.13) to the zone-boundary point k = (0.5, 0.5, 0.5). The least direct gap lies at a point near k = (0.5, 0.42, 0). Here k is in the reciprocal axes of the conventional cell."]}, "run_times": {"relaxation_and_ground_state": ["The learned potential PET-MAD, first guess at the structure, which DFT may not use (40 atoms): 27 s on 4 vCPUs (AMD EPYC).", "r²SCAN+rVV10 single point, 2 runs (40 atoms, 24 k-points, spin-polarised): 9 s each on 16 vCPUs (AMD EPYC).", "r²SCAN+rVV10 relaxation, 6 runs (40 atoms): from 7 s (16 k-points, 2 steps) to 34 s (24 k-points, 21 steps) on 16 vCPUs (AMD EPYC), summing to 1.7 min.", "r²SCAN+rVV10 single point with band energies, 3 runs (40 atoms, 36 k-points): from 9 s (bands at 36 k-points) to 11 s (bands at 64 k-points) on 16 vCPUs (AMD EPYC), summing to 29 s.", "Together these used 42 vCPU-minutes."]}}